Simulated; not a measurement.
{"formula": "Rb2S2O3·H2O", "space_group": "C2/m", "property": "dielectric response", "method": {"name": "r²SCAN perturbation theory, at 0 K", "program": "dft", "known_error": "In our tests against measurements, in r²SCAN, electronic permittivities of main-group and closed-shell compounds were typically 4% too high (65 crystals), but no tested crystal was molecular or hydrogen-bonded."}, "notes": ["Harmonic stretches of bonds to H lie several per cent above the real ones.", "The indices and the reflectance, at normal incidence, hold well below the gap and above the vibrations, and the polarisability is by Clausius and Mossotti's relation. A single permittivity is a mean over directions, and the single index and the reflectance follow from the mean electronic permittivity. The principal indices are listed lowest first, and the birefringence is their spread.", "Tensors have x along a and y in the plane of a and b, and a Born tensor is that of the atom at its site's listed position, with a row for each direction of the field. An element's sites are numbered in the structure's order.", "The listed frequencies are harmonic, at Γ and transverse, with each degenerate set given once, and a negative one is imaginary. Stability away from Γ wasn't calculated.", "The remaining notes are on the crystal's structure and ground state.", "The gap in r²SCAN is typically 20 to 30% too narrow, by our tests."], "caution": "Some of these results are doubtful; see the notes after them.", "values": {"static_permittivity": null, "electronic_permittivity": 2.6, "ionic_permittivity": null, "refractive_index": 1.61, "principal_refractive_indices": [1.572, 1.604, 1.658], "birefringence": 0.086, "reflectance_below_the_gap": 0.055, "electronic_polarisability_Å3_per_formula_unit": 13.7, "static_permittivity_tensor": null, "electronic_permittivity_tensor": [[2.58, 0, 0.03], [0, 2.47, 0], [0.03, 0, 2.74]], "born_charges_e": [{"site": "Rb1", "mean": 1.35, "tensor": [[1.3, 0, -0.02], [0, 1.3, 0], [-0.02, 0, 1.44]]}, {"site": "Rb2", "mean": 1.2, "tensor": [[1.29, 0, -0.06], [0, 1.3, 0], [-0.07, 0, 1.02]]}, {"site": "H1", "mean": 0.42, "tensor": [[0.39, 0, 0.1], [0, 0.49, 0], [0.11, 0, 0.38]]}, {"site": "H2", "mean": 0.57, "tensor": [[1.33, 0, -0.09], [0, 0.26, 0], [0.12, 0, 0.11]]}, {"site": "S1", "mean": -1.21, "tensor": [[-1.1, 0, -0.06], [0, -0.71, 0], [-0.01, 0, -1.82]]}, {"site": "S2", "mean": 3.1, "tensor": [[2.69, 0, 0.21], [0, 2.61, 0], [-0.02, 0, 4.01]]}, {"site": "O1", "mean": -1.04, "tensor": [[-1.58, 0, 0.07], [0, -0.96, 0], [-0.14, 0, -0.59]]}, {"site": "O2", "mean": -1.47, "tensor": [[-2.0, 0, -0.49], [0, -0.89, 0], [-0.65, 0, -1.51]]}, {"site": "O3", "mean": -1.46, "tensor": [[-1.16, 0.43, 0.17], [0.47, -1.7, -0.4], [0.33, -0.57, -1.52]]}], "infrared_active_frequencies_cm-1": [65, 70, 71, 80, 82, 93, 109, 112, 124, 131, 150, 203, 218, 330, 341, 417, 515, 528, 549, 614, 696, 993, 1144, 1152, 1593, 3290, 3774], "permittivity_that_each_adds": null, "other_optical_frequencies_cm-1": [-122, 31, 40, 66, 75, 77, 84, 85, 95, 105, 120, 123, 127, 134, 163, 215, 323, 334, 419, 484, 527, 535, 669, 689, 1019, 1134, 1142, 1649, 3292, 3769], "highest_polar_longitudinal_frequency_cm-1": 3780}, "structure": {"cell": {"a": 10.313, "b": 5.938, "c": 11.871, "beta": 114.82}, "sites": [["Rb", "4i", 0.1316, 0, 0.4281], ["Rb", "4i", 0.3277, 0, 0.8301], ["H", "4i", -0.0526, 0, 0.0878], ["H", "4i", 0.1136, 0, 0.1342], ["S", "4i", 0.3193, 0, 0.1246], ["S", "4i", 0.4113, 0, 0.3149], ["O", "4i", 0.0358, 0, 0.1617], ["O", "4i", 0.4324, 0, 0.6432], ["O", "8j", 0.1369, 0.2953, 0.6432]], "relaxed_in": "r²SCAN", "starting_structure": "a calculated one from the Materials Project"}, "ground_state": {"method": "r²SCAN", "program": "dft", "energy_above_hull_meV_per_atom": 44, "magnetic_order": "none"}, "notes_on_the_results": {"notes": ["The static permittivity is too unsure to count as a result. A vibration at Γ is imaginary, at 122i cm⁻¹, so in r²SCAN the crystal would distort, unless zero-point motion or heat holds it. The ions' response holds only at a minimum. Moving the atoms along the vibration at 122i cm⁻¹ would lower the space group to P-1. As calculated, the static permittivity would be 13.3 along b, and from 5.79 to 6.15 in the plane of a and c, with a mean of 8.41.", "The lowest optical vibration's kinetic energy is 86% H and 11% S, and the highest one's 94% H.", "By site, the lowest vibration's kinetic energy is 85% H1 and 10% S1.", "The structure's symmetry forbids piezoelectricity.", "The remaining notes are on the crystal's structure and ground state.", "The crystal's relaxation moved far from the starting structure."]}, "run_times": {"this_property": ["r²SCAN DFPT Γ-point phonons, permittivity and Born charges with their ground state (20 atoms, 32 k-points, further k-points of its own for the field's response): 24 s on 16 vCPUs (AMD EPYC)."]}}